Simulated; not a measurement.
{"formula": "La3ZnN", "space_group": "R-3c", "property": "relaxed structure and formation energy", "method": {"name": "r²SCAN+rVV10", "program": "dft"}, "notes": ["A learned potential took the relaxation's first steps, and DFT finished it. No distortion of lower symmetry was looked for, except any that an order of spins or orbitals brings, so the crystal may be unstable against one.", "The hull is built from a list of measured and predicted phases of these elements, in the same method. Most of those were relaxed by a learned potential and then loosely by DFT, which in a few left the potential's cell as it was.", "The states at the Fermi level are averaged over about 0.1 eV.", "The formation energy is relative to double hcp La, hcp Zn and N₂ molecules."], "caution": "Some of these results are doubtful; see the notes after them.", "values": {"formation_energy_eV_per_atom": -0.816, "energy_above_hull_meV_per_atom": 0, "cohesive_energy_eV_per_atom": 4.65, "band_gap_eV": 0.0, "states_at_fermi_level_per_eV_per_atom": 0.27, "unenhanced_sommerfeld_coefficient_mJ_per_K2_per_mol_of_atoms": 0.64, "density_g_per_cm3": 6.46, "volume_Å3_per_atom": 25.5, "magnetic_order": "none", "dimensions_of_bonding": 3, "is_polar": false, "nearest_neighbours_Å": {"La–N": 2.57, "La–Zn": 3.05}, "neighbours": {"La": "2 N at 2.57 Å (157° apart), 3 Zn (1 at 3.05 and 2 at 3.60 Å) and 8 La (4 at 3.60 and 4 at 3.66 Å)", "Zn": "9 La (3 at 3.05 and 6 at 3.60 Å)", "N": "6 La at 2.57 Å [NLa₆ octahedron]"}, "lowest_mixture_of_other_formulas": [{"formula": "La4N3", "space_group": "R-3m", "share_of_atoms": 0.467, "formation_energy_eV_per_atom": -1.388, "structure_is_from": "OQMD"}, {"formula": "La2Zn", "space_group": "I4/mmm", "share_of_atoms": 0.4, "formation_energy_eV_per_atom": -0.233, "structure_is_by_analogy": true}, {"formula": "LaZn", "space_group": "Pm-3m", "share_of_atoms": 0.133, "formation_energy_eV_per_atom": -0.319, "structure_is_from": "the Materials Project"}], "energy_above_that_mixture_meV_per_atom": -33}, "structure": {"cell": {"a": 7.103, "c": 17.505}, "sites": [["La", "18e", 0.4289, 0, 0.25], ["Zn", "6a", 0, 0, 0.25], ["N", "6b", 0, 0, 0]], "relaxed_in": "r²SCAN+rVV10", "before_relaxation": {"source": "a calculated one from the Alexandria database", "space_group": "R-3c", "cell": {"a": 7.142, "c": 17.581}, "sites": [["La", "18e", 0.4336, 0, 0.25], ["Zn", "6a", 0, 0, 0.25], ["N", "6b", 0, 0, 0]]}}, "notes_on_the_results": {"notes": ["Another structure of this formula, one from OQMD in space group Pnma, lies 1 meV per atom below the crystal, which counts as a tie, and has nearly the same volume.", "No lower state came from starting with parallel spins.", "It has no gap, as the valence and conduction bands overlap, by at least 0.30 eV."], "on_the_method": {"known_error": "On compounds with a large volume per atom in our tests, it missed measured formation enthalpies by 0.06 eV per atom and volumes by 1.7% on average. Its competing phases and elements may have used any of our builds. Put on one zero, their energies agreed within 0.13 meV per atom in nine of ten, but about one magnetic run in fifty ended in another state."}}, "run_times": {"relaxation_and_ground_state": ["The learned potential PET-MAD, first guess at the structure, which DFT may not use (10 atoms): 13 s on 4 vCPUs (AMD EPYC).", "r²SCAN+rVV10 single point, 5 runs (10 atoms): from 10 s (5×5×5 k-mesh, light settings) to 21 s (7×7×7 k-mesh) on 4 vCPUs (AMD EPYC), summing to 80 s.", "r²SCAN+rVV10 relaxation (10 atoms, 196 k-points, 5 steps): 9 s on 16 vCPUs (AMD EPYC).", "r²SCAN+rVV10 single point with band energies, 2 runs (10 atoms, 6×6×6 k-mesh): 16 s (bands at 111 k-points) and 28 s (bands at 362 k-points) on 16 vCPUs (AMD EPYC).", "r²SCAN+rVV10 single point with band energies, 2 runs (10 atoms, 6×6×6 k-mesh): 22 s (bands at 22 k-points) and 23 s (bands at 11 k-points) on 4 vCPUs (AMD EPYC).", "Together these used 23 vCPU-minutes."]}}